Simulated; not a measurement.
{"formula": "Pd5AuGe", "space_group": "P4/mmm", "property": "Bader charges", "method": {"name": "r²SCAN, with Bader's analysis of the density", "program": "our DFT code", "known_error": "In our tests on over 100 crystals, our DFT code's and VASP's mean charges of an element differed by 0.01 e in the median, and by about 0.3 e at most, in perchlorates, where our DFT code's match a calculation with all the electrons."}, "notes": ["Sites are numbered by element in the order of the structure's list, and are given only where an element's atoms differ by 0.05 e or more.", "A Bader charge is not an oxidation state: in a salt it's usually smaller, and in an alloy it also counts how the atoms share the space.", "Our own script averages the atoms' charges, and gives any maximum of the density on a bond between two like atoms of a non-metal or metalloid to those atoms.", "Electrons between the atoms, as in an electride, count as an atom's unless the density has a maximum there.", "The values leave out spin–orbit coupling."], "values": {"mean_charges_e": {"Pd": -0.09, "Au": -0.18, "Ge": 0.63}, "charges_of_unlike_sites_e": {"Pd1": -0.02, "Pd2": -0.11}, "mean_basin_volumes_Å3": {"Pd": 16.3, "Au": 17.9, "Ge": 12.1}}, "structure": {"cell": {"a": 3.985, "c": 6.999}, "sites": [["Pd", "1a", 0, 0, 0], ["Pd", "4i", 0, 0.5, 0.2897], ["Au", "1c", 0.5, 0.5, 0], ["Ge", "1b", 0, 0, 0.5]], "relaxed_in": "r²SCAN", "starting_structure": "a calculated one from the Alexandria database"}, "ground_state": {"method": "r²SCAN", "program": "our DFT code", "energy_above_hull_meV_per_atom": 9, "magnetic_order": "none"}, "run_times": {"this_property": ["Our DFT code, r²SCAN single point with Bader charges (7 atoms, 810 k-points): 23 s on 4 vCPUs (AMD EPYC)."]}}